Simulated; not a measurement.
{"formula": "Ba3SiBr2", "space_group": "C2/m", "property": "refractive index and optical absorption", "method": {"name": "r²SCAN+rVV10 by independent particles, moved to HSE06's gap, without excitons, local fields, phonons or spin–orbit coupling", "program": "dft", "known_error": "In our tests on 54 crystals with direct gaps over 1.2 eV, it missed the refractive index measured below the gap by 3% on average, while Abbe numbers were about a quarter too high, and absorption near the edge was often only half the measured."}, "notes": ["Coordinates of k are in the reciprocal axes of the conventional cell."], "caution": "Some of these results are doubtful; see the notes after them.", "values": {"refractive_index_at_long_wavelengths": 3.05, "electronic_permittivity": 9.32, "refractive_index_at_589_nm": 2.41, "refractive_index_at_589_nm_by_polarisation": {"along a": 2.13, "along b": 2.19, "perpendicular to the ab plane": 2.86}, "birefringence_at_long_wavelengths": 0.217, "birefringence_at_589_nm": 0.729, "abbe_number": null, "onset_of_direct_absorption_at_1_per_μm_eV": 0.66, "onset_above_band_gap_eV": 0.15, "onset_of_direct_absorption_at_10_per_μm_eV": 1.18, "direct_absorption_at_589_nm_per_μm": 22, "efficiency_of_an_ideal_solar_cell_0.5_μm_thick_by_direct_absorption_percent": 13.8}, "structure": {"cell": {"a": 8.362, "b": 14.45, "c": 8.211, "beta": 109.58}, "sites": [["Ba", "4i", 0.2787, 0, 0.775], ["Ba", "8j", 0.2459, 0.3226, 0.7697], ["Si", "4g", 0, 0.332, 0], ["Br", "2a", 0, 0, 0], ["Br", "2d", 0, 0.5, 0.5], ["Br", "4h", 0, 0.1567, 0.5]], "relaxed_in": "r²SCAN+rVV10", "starting_structure": "a calculated one from the Alexandria database"}, "ground_state": {"method": "r²SCAN+rVV10", "program": "dft", "energy_above_hull_meV_per_atom": 0, "magnetic_order": "none"}, "notes_on_the_results": {"notes": ["Every transition is moved up by 0.30 eV, which makes the least direct gap 0.66 eV, as in HSE06. The band gap in HSE06 is 0.51 eV, and without phonons nothing is absorbed between the two.", "The transition across r²SCAN+rVV10's least direct gap, at a point near k = (0.57, 0.29, −0.46), is weak: its Kane energy 2|p|²/m is 0.20 eV, as a mean over polarisations. No transition at that point up to 3.0 eV higher has a mean Kane energy of 1 eV.", "The polarisations' onsets lie close together: their spread, from where one reaches 1 per μm to where all do, is 0.06 eV.", "Up to 8 eV, the mean ε₂, smoothed by 0.1 eV, has peaks of 5.5 at 0.9 eV, 6.0 at 1.6 eV, 5.3 at 2.7 eV and 4.4 at 5.2 eV.", "Light of 589 nm lies above the direct gap, so the index there is the real part of a complex one, which we haven't tested and which can change fast with the wavelength. The mean index doesn't rise from 656 nm to 486, where it is 2.38 and 2.35, so it has no Abbe number.", "Sunlight (AM1.5G) offers 66.6 mA/cm² above the band gap of 0.51 eV, of which a film 500 nm thick on a mirror, with no reflection at its front, absorbs 61.0 by direct transitions. With only the radiative loss of a perfect absorber with that gap, a film's efficiency would be 13.8%.", "Where absorption is strong near so narrow a direct gap, a small error in that gap changes the index greatly, even at long wavelengths. So the index, the permittivity and any birefringence may be far off.", "The onsets share the error of HSE06's gap. In our tests on 27 semiconductors to which it gave under 1 eV, HSE06 missed the measured gap by 0.2 eV on average.", "The remaining notes are on the crystal's structure and ground state.", "In r²SCAN+rVV10, a gap as narrow as this crystal's is often half the real one, or less."]}, "run_times": {"this_property": ["HSE06 single point with band energies, 2 runs (12 atoms, 36 k-points): 29 s (bands at 6 k-points) and 38 s (bands at 14 k-points) on 32 vCPUs (Intel Xeon).", "r²SCAN+rVV10 single point with independent-particle optics (12 atoms, 80 k-points, 157 bands, k·p interpolation between the k-points): 34 s on 16 vCPUs (Intel Xeon).", "r²SCAN+rVV10 single point with independent-particle optics (12 atoms, 80 k-points, 1 k-point for the optics, 47 empty bands): 13 s on 16 vCPUs (Intel Xeon).", "Together these used 48 vCPU-minutes."]}}